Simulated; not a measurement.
{"material": "Nb(110) on SrO-ended SrTiO₃(001) (cubic perovskite structure)", "family": "metal films on oxides and halides", "design": {"metal": "Nb(110)", "substrate": "SrTiO3(001):SrO"}, "interface": "Nb(110) on SrO-ended SrTiO₃(001) (cubic perovskite structure)", "metal_structure": "bcc", "model": "A clean film on a clean face, at 0 K. It is strained to a common cell with at least six of its atoms to a layer, and never to a smaller one or a multiple of that, even where the two lattices match, so it usually meets the face at many different sites. The work of adhesion is the work to part them, or twice the metal's surface energy if that is less. The contact angle follows from it by the Young–Dupré equation.", "method": "r²SCAN+rVV10 with PAW at 450 eV, in the DFT code. The learned potential PET-MAD searched for the face's reconstruction and the film's placing, and DFT relaxed the lowest that it found, with the ceramic's lower half held and the film's outer layers rigid. There is no dipole correction. Each material's crystal and surface energy, and an insulator's band edges, were calculated once beforehand, and aren't among this design's timed runs.", "check_against_measurements": {"summary": "The work of adhesion was compared with published wetting, mostly read at second hand (Harding 1970, Ogino 1973, Li 1992, Gladkikh 2015, and others). Nearly all is of liquid drops, whose works were divided by 0.78, the median ratio of the liquids' measured tensions to the calculated surface energies. On 46 pairs, changes were 0.73 J/m² off, against 0.84 for predicting none, but changes of substrate alone were no better than predicting none, and Fe, Co and Ni on silica came out about 1 J/m² too low. So the least change is supported only for a change of metal. A single contact angle, fitted to all pairs, does better, at 0.60. Pairs that reacted in the laboratory were left out, though some are allowed here, such as Ti on MgO. The angle was not scored, and the height and the barrier are unchecked. Three pairs that were found later, on Y₂O₃ and BaTiO₃, were missed by 0.4 to 0.6 J/m², and leave those figures nearly as they are. Only 16 of the listed crystals were compared, so the rest are unchecked, as are films of Sb, Bi and compounds.", "properties": {"work of adhesion": {"bar": "missed, with an error in a change of 0.73 J/m² where at most 0.45 was allowed, and 73% of signs right where 80% were needed", "least_change_taken_as_resolved": "0.8 J/m²"}}, "failed": {"a work of adhesion's change between two substrates": "an error in a change of 0.68 J/m², against a bar of 0.45 and 0.60 for predicting no change"}}, "warnings": ["A barrier below about 1 eV may be no barrier at all, since r²SCAN's Fermi level stops near its own conduction edge, which lies up to 0.8 eV below HSE06's.", "There is no Hubbard U, and no spin unless the metal is a magnet, so electrons that pass to the oxide's cations are poorly described."], "caution": "Some of these results are doubtful; see the notes after them.", "work_of_adhesion_J_per_m2": 1.25, "work_to_part_J_per_m2": 1.25, "work_to_part_before_sides_relax_J_per_m2": 3.22, "work_to_part_by_PET_MAD_J_per_m2": 0.99, "given_back_as_sides_relax_J_per_m2": {"film": 1.3, "ceramic": 0.66}, "contact_angle_degrees": 120, "metal_surface_energy_J_per_m2": 2.48, "ceramic_surface_energy_mean_of_both_faces_J_per_m2": 1.43, "first_layer_above_highest_ceramic_atom_angstrom": 2.37, "first_layer_to_nearest_ceramic_atom": {"Nb–Sr": {"least_angstrom": 3.18, "mean_angstrom": 3.33, "film_atoms": 10, "film_atoms_near_the_least": 10, "near_means_within_angstrom": 0.35}, "Nb–O": {"least_angstrom": 2.0, "mean_angstrom": 2.86, "film_atoms": 10, "film_atoms_near_the_least": 5, "near_means_within_angstrom": 0.35}, "Nb–Ti": {"least_angstrom": 4.14, "mean_angstrom": 4.82, "film_atoms": 10, "film_atoms_near_the_least": 5, "near_means_within_angstrom": 0.35}}, "in_the_top_angstrom_of_a_cell_of_the_bare_face": "1 O and 1 Sr", "area_angstrom2": 75.9, "film_principal_strains": [0.0111, -0.022], "angle_as_laid_between_film_shortest_in_plane_bond_and_face_shortest_repeat_degrees": 15.9, "k_mesh": [5, 2, 1], "electron_barrier_with_HSE06_edges_eV": 0.07, "ceramic_HSE06_gap_on_its_mesh_eV": 3.36, "barrier_range_over_the_middle_atoms_eV": 0.65, "barrier_definition": "The bulk's HSE06 conduction edge, lined up on the electrostatic potential at the slab's middle atoms, less the slab's r²SCAN+rVV10 Fermi level. The range is the span of those atoms' line-ups. That span is between single sites of a thin, relaxed slab, and isn't the mean's error. In 173 test designs the innermost atoms alone moved the mean by at most about 0.25 eV.", "bulk_HSE06_and_r2SCAN_edges_seconds_on_16_CPUs": 19, "structure_relaxed_by_PET_MAD": {"cell_angstrom": [[3.897, 3.897, 0.0], [-11.691, 7.794, 0.0], [0.0, 0.0, 30.591]], "elements": ["Sr", "Sr", "Sr", "Sr", "Sr", "O", "O", "O", "O", "O", "Ti", "Ti", "Ti", "Ti", "Ti", "O", "O", "O", "O", "O", "O", "O", "O", "O", "O", "Sr", "Sr", "Sr", "Sr", "Sr", "O", "O", "O", "O", "O", "Ti", "Ti", "Ti", "Ti", "Ti", "O", "O", "O", "O", "O", "O", "O", "O", "O", "O", "Sr", "Sr", "Sr", "Sr", "Sr", "O", "O", "O", "O", "O", "Ti", "Ti", "Ti", "Ti", "Ti", "O", "O", "O", "O", "O", "O", "O", "O", "O", "O", "Nb", "Nb", "Nb", "Nb", "Nb", "Nb", "Nb", "Nb", "Nb", "Nb", "Nb", "Nb", "Nb", "Nb", "Nb", "Nb", "Nb", "Nb", "Nb", "Nb", "Nb", "Nb", "Nb", "Nb", "Nb", "Nb", "Nb", "Nb", "Nb", "Nb", "Nb", "Nb", "Nb", "Nb", "Nb", "Nb", "Nb", "Nb", "Nb", "Nb"], "positions_angstrom": [[-7.714, 7.862, 15.056], [-3.94, 3.835, 15.054], [-3.939, 7.731, 15.014], [-11.631, 7.829, 15.057], [-0.016, 3.904, 15.049], [-5.984, 5.656, 15.447], [-1.892, 1.896, 15.43], [-2.066, 5.814, 15.426], [-5.691, 9.862, 15.394], [1.97, 2.096, 15.431], [-5.873, 5.808, 13.283], [-1.942, 1.94, 13.297], [-1.979, 5.814, 13.291], [-5.814, 9.779, 13.298], [-9.722, 9.779, 13.301], [-7.788, 5.846, 13.297], [-0.014, 5.827, 13.383], [-3.929, 5.792, 13.359], [-7.761, 9.788, 13.387], [0.018, 1.963, 13.345], [-5.845, 7.787, 13.395], [-1.963, 3.879, 13.371], [-5.881, 3.862, 13.319], [-9.688, 7.83, 13.359], [1.967, 3.914, 13.32], [-7.791, 7.805, 11.269], [-3.903, 3.887, 11.268], [-3.907, 7.789, 11.261], [0.004, 0.007, 11.268], [0.001, 3.895, 11.268], [-5.84, 5.847, 11.384], [-1.955, 1.959, 11.389], [-1.958, 5.818, 11.389], [-5.852, 9.745, 11.389], [1.971, 1.956, 11.389], [-5.846, 5.846, 9.406], [-1.949, 1.949, 9.406], [-1.949, 5.846, 9.406], [-5.846, 9.743, 9.406], [1.948, 1.949, 9.406], [-7.794, 5.846, 9.406], [0.0, 5.846, 9.406], [-3.897, 5.846, 9.406], [-7.794, 9.743, 9.406], [0.0, 1.949, 9.406], [-5.846, 7.794, 9.406], [-1.949, 3.897, 9.406], [-5.846, 3.897, 9.406], [-9.743, 7.794, 9.406], [1.948, 3.897, 9.406], [-7.781, 7.809, 7.338], [-3.884, 3.912, 7.338], [-3.884, 7.809, 7.338], [0.014, 0.015, 7.338], [0.014, 3.912, 7.338], [-5.857, 5.836, 7.431], [-1.96, 1.939, 7.431], [-1.96, 5.836, 7.431], [-5.857, 9.734, 7.431], [1.937, 1.939, 7.431], [-5.798, 5.894, 5.595], [-1.901, 1.997, 5.595], [-1.901, 5.894, 5.595], [-5.798, 9.791, 5.595], [1.996, 1.997, 5.595], [-7.84, 5.808, 5.501], [-0.046, 5.808, 5.501], [-3.943, 5.808, 5.501], [-7.84, 9.705, 5.501], [-0.046, 1.911, 5.501], [-5.888, 7.754, 5.5], [-1.991, 3.857, 5.5], [-1.991, 7.754, 5.5], [-9.785, 7.754, 5.5], [1.906, 3.857, 5.5], [2.083, 5.712, 17.431], [5.856, 6.175, 17.439], [0.034, 7.457, 18.265], [3.656, 7.943, 18.256], [-2.276, 9.321, 17.435], [1.679, 9.703, 17.424], [-5.386, 9.988, 17.369], [-0.719, 11.266, 18.242], [-7.338, 11.768, 18.272], [-3.69, 12.333, 18.254], [4.067, 5.989, 20.324], [3.192, 3.142, 20.404], [1.812, 7.624, 20.352], [1.039, 4.94, 20.384], [-0.509, 9.239, 20.321], [-1.317, 6.402, 20.368], [-2.857, 10.718, 20.344], [-3.566, 8.082, 20.435], [-5.354, 12.165, 20.35], [-6.047, 9.492, 20.344], [2.552, 5.443, 22.761], [5.67, 6.612, 22.761], [0.214, 7.002, 22.761], [3.332, 8.171, 22.761], [-2.124, 8.561, 22.761], [0.994, 9.73, 22.761], [-4.462, 10.12, 22.761], [-1.344, 11.289, 22.761], [-6.8, 11.679, 22.761], [-3.683, 12.848, 22.761], [4.111, 6.028, 25.091], [3.332, 3.3, 25.091], [1.773, 7.587, 25.091], [0.994, 4.859, 25.091], [-0.565, 9.146, 25.091], [-1.344, 6.418, 25.091], [-2.903, 10.704, 25.091], [-3.683, 7.976, 25.091], [-5.242, 12.263, 25.091], [-6.021, 9.535, 25.091]]}, "structure_relaxed_by_DFT": {"cell_angstrom": [[3.897, 3.897, 0.0], [-11.691, 7.794, 0.0], [0.0, 0.0, 30.591]], "elements": ["Sr", "Sr", "Sr", "Sr", "Sr", "O", "O", "O", "O", "O", "Ti", "Ti", "Ti", "Ti", "Ti", "O", "O", "O", "O", "O", "O", "O", "O", "O", "O", "Sr", "Sr", "Sr", "Sr", "Sr", "O", "O", "O", "O", "O", "Ti", "Ti", "Ti", "Ti", "Ti", "O", "O", "O", "O", "O", "O", "O", "O", "O", "O", "Sr", "Sr", "Sr", "Sr", "Sr", "O", "O", "O", "O", "O", "Ti", "Ti", "Ti", "Ti", "Ti", "O", "O", "O", "O", "O", "O", "O", "O", "O", "O", "Nb", "Nb", "Nb", "Nb", "Nb", "Nb", "Nb", "Nb", "Nb", "Nb", "Nb", "Nb", "Nb", "Nb", "Nb", "Nb", "Nb", "Nb", "Nb", "Nb", "Nb", "Nb", "Nb", "Nb", "Nb", "Nb", "Nb", "Nb", "Nb", "Nb", "Nb", "Nb", "Nb", "Nb", "Nb", "Nb", "Nb", "Nb", "Nb", "Nb"], "positions_angstrom": [[-7.729, 7.865, 15.028], [-3.935, 3.836, 15.05], [-3.953, 7.724, 14.988], [-11.627, 7.827, 15.034], [-0.011, 3.908, 15.039], [-6.005, 5.651, 15.451], [-1.88, 1.901, 15.433], [-2.078, 5.815, 15.42], [-5.659, 9.844, 15.407], [1.976, 2.083, 15.432], [-5.873, 5.804, 13.254], [-1.939, 1.942, 13.275], [-1.975, 5.815, 13.274], [-5.812, 9.772, 13.267], [-9.721, 9.776, 13.278], [-7.79, 5.84, 13.277], [-0.013, 5.829, 13.373], [-3.933, 5.787, 13.344], [-7.759, 9.787, 13.375], [0.019, 1.962, 13.329], [-5.853, 7.784, 13.372], [-1.962, 3.878, 13.359], [-5.888, 3.862, 13.308], [-9.689, 7.825, 13.345], [1.966, 3.913, 13.312], [-7.789, 7.804, 11.269], [-3.901, 3.884, 11.272], [-3.904, 7.783, 11.259], [0.006, 0.008, 11.27], [0.002, 3.896, 11.271], [-5.84, 5.845, 11.371], [-1.956, 1.958, 11.38], [-1.957, 5.818, 11.381], [-5.857, 9.745, 11.378], [1.974, 1.957, 11.38], [-5.846, 5.846, 9.406], [-1.949, 1.949, 9.406], [-1.949, 5.846, 9.406], [-5.846, 9.743, 9.406], [1.948, 1.949, 9.406], [-7.794, 5.846, 9.406], [0.0, 5.846, 9.406], [-3.897, 5.846, 9.406], [-7.794, 9.743, 9.406], [0.0, 1.949, 9.406], [-5.846, 7.794, 9.406], [-1.949, 3.897, 9.406], [-5.846, 3.897, 9.406], [-9.743, 7.794, 9.406], [1.948, 3.897, 9.406], [-7.781, 7.809, 7.338], [-3.884, 3.912, 7.338], [-3.884, 7.809, 7.338], [0.014, 0.015, 7.338], [0.014, 3.912, 7.338], [-5.857, 5.836, 7.431], [-1.96, 1.939, 7.431], [-1.96, 5.836, 7.431], [-5.857, 9.734, 7.431], [1.937, 1.939, 7.431], [-5.798, 5.894, 5.595], [-1.901, 1.997, 5.595], [-1.901, 5.894, 5.595], [-5.798, 9.791, 5.595], [1.996, 1.997, 5.595], [-7.84, 5.808, 5.501], [-0.046, 5.808, 5.501], [-3.943, 5.808, 5.501], [-7.84, 9.705, 5.501], [-0.046, 1.911, 5.501], [-5.888, 7.754, 5.5], [-1.991, 3.857, 5.5], [-1.991, 7.754, 5.5], [-9.785, 7.754, 5.5], [1.906, 3.857, 5.5], [2.141, 5.705, 17.429], [5.837, 6.176, 17.438], [0.018, 7.407, 18.232], [3.68, 7.997, 18.205], [-2.305, 9.265, 17.419], [1.646, 9.704, 17.416], [-5.323, 10.01, 17.37], [-0.732, 11.256, 18.224], [-7.338, 11.723, 18.218], [-3.648, 12.366, 18.233], [4.066, 6.006, 20.231], [3.211, 3.194, 20.36], [1.813, 7.62, 20.304], [1.014, 4.931, 20.34], [-0.519, 9.226, 20.246], [-1.326, 6.426, 20.328], [-2.898, 10.704, 20.259], [-3.598, 8.074, 20.384], [-5.348, 12.208, 20.305], [-6.042, 9.498, 20.294], [2.549, 5.447, 22.656], [5.666, 6.616, 22.656], [0.21, 7.006, 22.656], [3.328, 8.175, 22.656], [-2.128, 8.564, 22.656], [0.99, 9.733, 22.656], [-4.466, 10.123, 22.656], [-1.348, 11.292, 22.656], [-6.804, 11.682, 22.656], [-3.687, 12.851, 22.656], [4.108, 6.031, 24.987], [3.328, 3.303, 24.987], [1.769, 7.59, 24.987], [0.99, 4.862, 24.987], [-0.569, 9.149, 24.987], [-1.348, 6.421, 24.987], [-2.907, 10.708, 24.987], [-3.687, 7.98, 24.987], [-5.245, 12.266, 24.987], [-6.025, 9.539, 24.987]]}, "notes_on_the_results": {"warnings": ["The first layer's atoms have moved sideways against one another by 0.6 Å in rms, so that layer has turned or rearranged under the rest of the film, and the results are for that structure. In PET-MAD this placing takes 0.99 J/m² to part, against a median of 0.99 for all 16.", "The ceramic's top, from which the height is taken, is at its highest O, and 0.21 Å above the bare face's. Of the atoms in its outer 1 Å, 5 of 5 O have risen by 0.16 to 0.21 Å. The rest have kept their heights within 0.1 Å."]}, "run_times": ["search of a film's placings with PET-MAD (115 atoms): 109 s on 16 vCPUs (AMD EPYC).", "r²SCAN+rVV10 relaxation of a slab, 5 runs (40 to 115 atoms): 46 to 693 s each on 16 vCPUs (AMD EPYC, Intel Xeon).", "r²SCAN+rVV10 levels of a slab (115 atoms): 105 s on 16 vCPUs (AMD EPYC)."]}